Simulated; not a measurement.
{"formula": "SrNbSi2O7", "space_group": "C2", "property": "Bader charges", "method": {"name": "r²SCAN, with Bader's analysis of the density", "program": "our DFT code", "known_error": "In our tests on over 100 crystals, our DFT code's and VASP's mean charges of an element differed by 0.01 e in the median, and by about 0.3 e at most, in perchlorates, where our DFT code's match a calculation with all the electrons."}, "notes": ["Sites are numbered by element in the order of the structure's list, and are given only where an element's atoms differ by 0.05 e or more.", "A Bader charge is not an oxidation state: in a salt it's usually smaller, and in an alloy it also counts how the atoms share the space.", "Our own script averages the atoms' charges, and gives any maximum of the density on a bond between two like atoms of a non-metal or metalloid to those atoms.", "The remaining notes are on the crystal's structure and ground state.", "r²SCAN can choose the wrong magnetic order, or give one to a crystal that really has none."], "caution": "The crystal's structure or ground state is in some doubt; see the notes after the results.", "structure": {"cell": {"a": 6.96, "b": 8.612, "c": 4.672, "beta": 98.6}, "sites": [["Sr", "2a", 0, 0, 0], ["Nb", "2a", 0, 0.6016, 0], ["Si", "4c", 0.2109, 0.2758, 0.4279], ["O", "2b", 0, 0.2056, 0.5], ["O", "4c", 0.1387, 0.7821, 0.2772], ["O", "4c", 0.1763, 0.4358, 0.2456], ["O", "4c", 0.2134, 0.6403, 0.7779]], "relaxed_in": "r²SCAN", "starting_structure": "a calculated one from the Alexandria database"}, "values": {"mean_charges_e": {"Sr": 1.66, "Nb": 2.58, "Si": 3.32, "O": -1.55}, "charges_of_unlike_sites_e": {"O1": -1.69, "O2": -1.56, "O3": -1.55, "O4": -1.48}, "mean_basin_volumes_Å3": {"Sr": 16.3, "Nb": 10.9, "Si": 2.8, "O": 15.1}}, "ground_state": {"method": "r²SCAN", "program": "our DFT code", "energy_above_hull_meV_per_atom": 65, "magnetic_order": "ferromagnetic", "kind_of_order_is_decided_in_this_method": false}, "notes_on_the_results": {"notes": ["The remaining notes are on the crystal's structure and ground state.", "The magnetic order is undecided, since the lowest states are too close to rank with confidence.", "The gap depends on the order: in r²SCAN and on the same k-points, another state, with opposed spins and no net moment, has a gap that is 0.08 eV wider.", "Without a U, the gap in r²SCAN of a compound with moments on an open d shell can be several times too narrow."]}, "run_times": {"this_property": ["Our DFT code, r²SCAN single point with Bader charges (11 atoms, 288 k-points, spin-polarised): 23 s on 16 vCPUs (AMD EPYC)."]}}